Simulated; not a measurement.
{"formula": "Ta3C2As", "space_group": "P6_3/mmc", "property": "Bader charges", "method": {"name": "r²SCAN, with Bader's analysis of the density", "program": "our DFT code", "known_error": "In our tests on over 100 crystals, our DFT code's and VASP's mean charges of an element differed by 0.01 e in the median, and by about 0.3 e at most, in perchlorates, where our DFT code's match a calculation with all the electrons."}, "notes": ["Sites are numbered by element in the order of the structure's list, and are given only where an element's atoms differ by 0.05 e or more.", "A Bader charge is not an oxidation state: in a salt it's usually smaller, and in an alloy it also counts how the atoms share the space.", "Our own script averages the atoms' charges, and gives any maximum of the density on a bond between two like atoms of a non-metal or metalloid to those atoms.", "Electrons between the atoms, as in an electride, count as an atom's unless the density has a maximum there.", "The values leave out spin–orbit coupling."], "values": {"mean_charges_e": {"Ta": 1.73, "C": -2.0, "As": -1.19}, "charges_of_unlike_sites_e": {"Ta1": 1.98, "Ta2": 1.61}, "mean_basin_volumes_Å3": {"Ta": 11.9, "C": 11.7, "As": 19.2}}, "structure": {"cell": {"a": 3.217, "c": 17.449}, "sites": [["Ta", "2a", 0, 0, 0], ["Ta", "4f", "1/3", "2/3", 0.1418], ["C", "4f", "1/3", "2/3", 0.5732], ["As", "2b", 0, 0, 0.25]], "relaxed_in": "r²SCAN", "starting_structure": "a calculated one from the Open Quantum Materials Database"}, "ground_state": {"method": "r²SCAN", "program": "our DFT code", "energy_above_hull_meV_per_atom": 71, "magnetic_order": "none"}, "run_times": {"this_property": ["Our DFT code, r²SCAN single point with Bader charges (12 atoms, 675 k-points): 30 s on 4 vCPUs (AMD EPYC)."]}}